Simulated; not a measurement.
{"material": "amorphous SiO₂/largely crystalline HfO₂ with an oxide layer of 75% In and 25% V", "family": "dipole layers between amorphous silica and largely crystalline hafnia", "design": {"dopant": "In", "codopant": "V", "share": 25}, "added_cations_1e14_per_cm2": {"In": 5.44, "V": 1.81}, "method": "Learned potentials made this structure. NEP89 quenched the two films, and PET-MAD relaxed them, and then, with every mass set to 25 u, melted the middle of the stack at 5000 K, held it at 3200 K for 4.5 ps, cooled it to 1400 K in 9 ps and then to 100 K, and relaxed it. r²SCAN at 500 eV (PAW, Γ point, dipole correction) then relaxed it for up to 12 steps, towards 0.12 eV/Å. Atoms tagged 0 stayed where the potentials put them, and those tagged 2 moved as one body. The undoped stacks' and crystalline oxides' values were calculated beforehand in the DFT code, with the same PAW files. A threshold shift is the vacuum step of a blank, which is the same stack with a layer of HfO₂, less this stack's.", "check_against_measurements": "This method missed its check: for six elements, differences between mean shifts were 0.32 V off, where 0.25 was allowed and predicting no change gives 0.44. That supports a large change's direction, and not its size. The other quantities are unchecked. No measured shift was compared for In. No measured shift was compared for V.", "limits": "There is no silicon channel, gate metal or fixed charge, and the layer was put at the interface by hand. The potentials have no explicit long-range electrostatics. PET-MAD's energies favour large dipoles more than r²SCAN's do, so it probably exaggerates differences between layers. The slab's free faces can set its gap. The melt's height is fixed by an assumed volume for each oxide, which the added thickness mostly repeats.", "note": "This is one small glass. Its step scatters from glass to glass by 0.6 to 1.2 V, depending on the layer, so only the mean of many is a prediction. A state's shares are as the DFT code divides it among the atoms, and another division would give other shares.", "zero_of_the_shifts": "The blank only adds HfO₂ to HfO₂, which should shift nothing, yet its vacuum step lies 0.26 ± 0.05 V from that of the stack with no layer, for an unknown cause. So the zero of these shifts is unsure by about that much, and those from the blank were mostly more negative than the measured ones. This layer's mean shift is negative from the blank and positive from the stack with no layer, so the calculation doesn't show which way it moves a threshold.", "threshold_shift_of_all_cells_V": {"mean": -0.093, "standard_error": 0.066, "cells": 123, "mean_from_the_stack_with_no_layer": 0.174}, "r2SCAN": {"vacuum_step_hafnia_less_silica_eV": -1.726, "slab_gap_eV": 2.919, "highest_filled_state_shares": {"Si": 0.0, "O": 0.95, "Hf": 0.05, "V": 0.0, "In": 0.0}, "lowest_empty_state_shares": {"Si": 0.01, "O": 0.29, "Hf": 0.01, "V": 0.66, "In": 0.03}, "threshold_shift_V": -0.14, "largest_force_left_eV_per_angstrom": 0.085, "dopants": {"In": {"effective_coordination_number": 4.59, "oxygen_bond_angstrom": 2.121, "share_of_its_oxygens_on_Si": 0.57, "share_of_its_oxygens_on_Hf": 0.43}, "V": {"effective_coordination_number": 3.84, "oxygen_bond_angstrom": 1.701, "share_of_its_oxygens_on_Si": 0.25, "share_of_its_oxygens_on_Hf": 0.38}}, "Si_O_Si_bridges": 38, "oxygens_on_one_Si": 21, "O_O_bonds": 0}, "structure_from_the_learned_potentials": {"cell_angstrom": [10.5, 10.5, 29.0], "elements": "Si O O O O Si O Si O O O O O O O O Si O O O O Si Si O Si Si Si Si O O O O O O O O O Si O O O Si Si O O O Si O Si Si Si Si O O Si O O O O O O O Si Si O O Si Si O Si O O O O O O O Hf O O O O O O Hf Hf Hf Hf Hf Hf Hf O O Hf Hf Hf Hf Hf Hf Hf Hf Hf Hf O O O O O Hf O O O Hf O O Hf O O O O O O O O O O O O O Hf O O Hf O O O O O Hf O O O O O O V In O O O O O V In In In In In O O O O O O O O", "tags": "0000011001100101111111111000100010000001101111100111010010010100111111102211121211121211122221211111122122122111212211122212221222112222111221121111111111111111111111", "positions_angstrom": [[9.438, 1.567, 7.322], [3.667, 6.087, 7.481], [10.252, 8.343, 5.702], [7.912, 2.169, 7.475], [0.241, 3.894, 8.603], [9.194, 7.526, 13.655], [8.027, 3.858, 12.726], [0.986, 3.529, 7.23], [6.335, 0.138, 7.236], [7.021, 5.604, 11.193], [6.777, 0.665, 11.291], [3.45, 8.221, 9.005], [4.907, 9.695, 5.345], [1.615, 2.034, 10.614], [9.073, 8.654, 8.201], [2.37, 8.672, 17.713], [1.092, 7.766, 17.341], [5.891, 3.221, 11.361], [1.33, 5.903, 10.042], [5.179, 2.664, 16.21], [2.328, 0.467, 12.62], [6.309, 6.987, 10.729], [6.558, 4.409, 12.173], [0.157, 8.351, 13.65], [10.493, 5.133, 9.601], [6.342, 1.71, 7.592], [2.511, 9.424, 8.415], [1.383, 8.343, 5.905], [8.103, 8.478, 13.017], [2.467, 2.821, 7.352], [5.47, 8.047, 7.285], [5.261, 2.635, 6.776], [5.711, 5.018, 13.389], [9.355, 0.16, 6.541], [1.267, 4.969, 6.556], [10.402, 2.577, 6.466], [9.43, 6.233, 8.942], [3.481, 10.419, 5.756], [10.253, 1.352, 8.716], [1.692, 10.202, 9.548], [5.405, 6.553, 9.447], [2.72, 5.62, 6.235], [8.482, 5.61, 15.916], [9.864, 4.393, 10.932], [5.904, 1.889, 9.126], [2.451, 7.686, 13.021], [2.786, 1.707, 11.721], [7.583, 8.795, 5.956], [6.082, 9.27, 6.421], [5.743, 1.734, 10.717], [1.867, 8.161, 14.518], [9.055, 7.708, 9.506], [2.229, 6.995, 5.471], [10.189, 0.363, 11.224], [9.071, 9.065, 6.612], [2.196, 9.582, 5.186], [10.19, 3.493, 13.577], [1.453, 8.596, 7.511], [3.56, 4.339, 5.568], [7.542, 7.939, 10.166], [3.37, 10.364, 7.397], [10.03, 8.185, 10.705], [4.518, 7.212, 8.294], [3.714, 2.834, 6.255], [2.242, 0.506, 19.966], [9.551, 6.14, 12.815], [0.333, 3.759, 16.324], [9.544, 4.52, 12.49], [1.79, 9.777, 14.998], [0.634, 0.874, 9.995], [4.188, 1.354, 11.025], [3.457, 1.497, 5.325], [0.297, 9.759, 21.787], [3.802, 1.986, 21.996], [1.734, 3.212, 20.219], [7.302, 3.297, 18.144], [3.671, 3.255, 18.469], [7.3, 0.513, 23.376], [8.131, 0.689, 19.013], [7.296, 9.759, 21.789], [9.143, 0.744, 13.663], [7.556, 1.317, 16.096], [9.113, 8.739, 20.149], [5.548, 6.92, 23.807], [5.827, 7.107, 17.506], [3.8, 0.512, 23.375], [7.417, 4.601, 19.715], [7.024, 9.733, 19.707], [8.565, 2.485, 14.419], [2.048, 8.35, 22.272], [9.049, 3.104, 22.292], [9.047, 4.478, 23.761], [2.05, 1.663, 23.811], [9.06, 7.375, 18.607], [5.549, 8.35, 22.272], [9.048, 2.169, 18.257], [0.618, 4.893, 19.715], [2.079, 2.002, 18.661], [3.552, 9.711, 16.247], [4.15, 4.94, 19.469], [3.731, 9.592, 19.44], [7.298, 5.77, 23.386], [3.798, 5.77, 23.386], [5.376, 8.56, 20.194], [9.048, 6.919, 23.807], [5.547, 9.724, 23.739], [0.472, 6.486, 18.172], [2.046, 4.478, 23.76], [5.55, 3.102, 22.292], [6.018, 6.013, 19.411], [3.359, 0.661, 17.672], [5.409, 0.459, 19.408], [0.298, 5.769, 23.385], [1.981, 8.558, 20.17], [3.796, 4.51, 21.806], [0.299, 0.513, 23.375], [3.531, 5.156, 14.49], [2.378, 5.731, 19.751], [1.147, 7.336, 15.781], [0.297, 4.511, 21.805], [5.548, 4.478, 23.76], [7.299, 4.512, 21.806], [9.761, 2.524, 16.185], [0.299, 1.988, 21.996], [9.051, 9.722, 23.74], [2.047, 6.919, 23.805], [9.172, 3.265, 19.994], [3.799, 7.234, 21.99], [0.298, 7.233, 21.988], [9.049, 8.349, 22.272], [1.455, 5.246, 12.934], [0.64, 3.63, 17.947], [2.05, 3.102, 22.292], [9.05, 1.662, 23.814], [7.298, 7.233, 21.989], [7.3, 1.988, 21.997], [10.02, 5.105, 16.053], [4.551, 5.51, 17.491], [0.503, 9.843, 19.7], [5.551, 1.662, 23.814], [2.05, 9.725, 23.74], [6.547, 2.054, 13.881], [0.254, 1.011, 18.498], [3.794, 9.758, 21.787], [2.941, 2.984, 12.779], [2.283, 4.194, 13.857], [5.466, 2.21, 18.377], [5.129, 10.474, 15.248], [9.128, 5.839, 19.876], [8.663, 6.998, 15.091], [5.433, 7.648, 11.892], [10.379, 8.8, 17.872], [6.054, 1.41, 15.339], [1.094, 7.122, 11.618], [4.689, 7.009, 13.669], [5.402, 4.67, 15.543], [0.537, 0.095, 13.378], [8.331, 10.03, 11.75], [1.666, 3.547, 15.467], [5.643, 3.495, 20.168], [4.778, 8.801, 17.638], [5.872, 6.751, 15.54], [7.361, 8.404, 18.226], [7.911, 6.053, 17.395], [3.494, 8.017, 15.104], [7.623, 4.353, 15.374]]}, "structure_after_r2SCAN": {"cell_angstrom": [10.5, 10.5, 29.0], "elements": "Si O O O O Si O Si O O O O O O O O Si O O O O Si Si O Si Si Si Si O O O O O O O O O Si O O O Si Si O O O Si O Si Si Si Si O O Si O O O O O O O Si Si O O Si Si O Si O O O O O O O Hf O O O O O O Hf Hf Hf Hf Hf Hf Hf O O Hf Hf Hf Hf Hf Hf Hf Hf Hf Hf O O O O O Hf O O O Hf O O Hf O O O O O O O O O O O O O Hf O O Hf O O O O O Hf O O O O O O V In O O O O O V In In In In In O O O O O O O O", "tags": "0000011001100101111111111000100010000001101111100111010010010100111111102211121211121211122221211111122122122111212211122212221222112222111221121111111111111111111111", "positions_angstrom": [[9.438, 1.567, 7.322], [3.667, 6.087, 7.481], [10.252, 8.343, 5.702], [7.912, 2.169, 7.475], [0.241, 3.894, 8.603], [9.217, 7.525, 13.631], [8.048, 3.851, 12.647], [0.986, 3.529, 7.23], [6.335, 0.138, 7.236], [7.047, 5.624, 11.153], [6.795, 0.663, 11.267], [3.45, 8.221, 9.005], [4.907, 9.695, 5.345], [1.622, 2.038, 10.594], [9.073, 8.654, 8.201], [2.428, 8.651, 17.6], [1.162, 7.73, 17.222], [5.913, 3.23, 11.289], [1.359, 5.924, 9.967], [5.187, 2.646, 16.097], [2.343, 0.493, 12.612], [6.324, 6.999, 10.692], [6.584, 4.411, 12.103], [0.177, 8.347, 13.596], [10.51, 5.148, 9.572], [6.342, 1.71, 7.592], [2.511, 9.424, 8.415], [1.383, 8.343, 5.905], [8.111, 8.465, 13.001], [2.467, 2.821, 7.352], [5.47, 8.047, 7.285], [5.261, 2.635, 6.776], [5.722, 5.008, 13.314], [9.355, 0.16, 6.541], [1.267, 4.969, 6.556], [10.402, 2.577, 6.466], [9.43, 6.233, 8.942], [3.481, 10.419, 5.756], [10.253, 1.352, 8.716], [1.703, 10.199, 9.553], [5.41, 6.542, 9.432], [2.72, 5.62, 6.235], [8.514, 5.59, 15.84], [9.9, 4.42, 10.906], [5.89, 1.864, 9.112], [2.479, 7.716, 12.926], [2.798, 1.716, 11.692], [7.583, 8.795, 5.956], [6.082, 9.27, 6.421], [5.752, 1.726, 10.7], [1.904, 8.152, 14.428], [9.052, 7.706, 9.491], [2.229, 6.995, 5.471], [10.204, 0.344, 11.204], [9.071, 9.065, 6.612], [2.196, 9.582, 5.186], [10.206, 3.484, 13.521], [1.453, 8.596, 7.511], [3.56, 4.339, 5.568], [7.543, 7.958, 10.136], [3.37, 10.364, 7.397], [10.02, 8.182, 10.695], [4.518, 7.212, 8.294], [3.714, 2.834, 6.255], [2.308, 0.473, 19.822], [9.54, 6.127, 12.815], [0.354, 3.723, 16.211], [9.565, 4.528, 12.451], [1.803, 9.757, 14.936], [0.643, 0.874, 9.983], [4.203, 1.352, 11.017], [3.457, 1.497, 5.325], [0.368, 9.73, 21.652], [3.872, 1.956, 21.86], [1.788, 3.18, 20.087], [7.361, 3.294, 17.999], [3.73, 3.204, 18.382], [7.371, 0.484, 23.241], [8.114, 0.673, 18.834], [7.367, 9.73, 21.654], [9.138, 0.73, 13.601], [7.533, 1.286, 16.004], [9.178, 8.723, 20.012], [5.619, 6.891, 23.672], [5.878, 7.093, 17.418], [3.87, 0.483, 23.239], [7.485, 4.593, 19.576], [7.073, 9.705, 19.577], [8.568, 2.477, 14.32], [2.119, 8.322, 22.136], [9.12, 3.075, 22.156], [9.118, 4.449, 23.625], [2.12, 1.634, 23.676], [9.125, 7.359, 18.48], [5.619, 8.321, 22.136], [9.08, 2.14, 18.132], [0.676, 4.87, 19.59], [2.119, 1.974, 18.534], [3.595, 9.718, 16.127], [4.203, 4.895, 19.359], [3.794, 9.56, 19.308], [7.368, 5.741, 23.251], [3.868, 5.741, 23.25], [5.435, 8.523, 20.05], [9.118, 6.89, 23.671], [5.618, 9.695, 23.603], [0.548, 6.46, 18.068], [2.117, 4.449, 23.625], [5.62, 3.073, 22.157], [6.057, 5.983, 19.319], [3.402, 0.662, 17.522], [5.448, 0.428, 19.286], [0.369, 5.74, 23.249], [2.046, 8.521, 20.042], [3.867, 4.481, 21.671], [0.37, 0.484, 23.239], [3.54, 5.175, 14.433], [2.437, 5.694, 19.646], [1.213, 7.284, 15.67], [0.368, 4.482, 21.67], [5.619, 4.449, 23.625], [7.37, 4.483, 21.67], [9.778, 2.492, 16.071], [0.369, 1.959, 21.861], [9.122, 9.694, 23.604], [2.118, 6.89, 23.67], [9.21, 3.233, 19.867], [3.869, 7.204, 21.854], [0.368, 7.204, 21.853], [9.119, 8.32, 22.136], [1.466, 5.264, 12.864], [0.674, 3.592, 17.826], [2.121, 3.073, 22.156], [9.12, 1.633, 23.678], [7.369, 7.204, 21.853], [7.371, 1.959, 21.862], [10.048, 5.074, 15.959], [4.595, 5.484, 17.388], [0.576, 9.803, 19.569], [5.622, 1.633, 23.678], [2.12, 9.696, 23.605], [6.561, 2.082, 13.78], [0.279, 0.981, 18.414], [3.864, 9.729, 21.651], [2.974, 3.012, 12.722], [2.306, 4.22, 13.786], [5.538, 2.182, 18.253], [5.139, 10.462, 15.076], [9.194, 5.829, 19.759], [8.716, 7.019, 15.091], [5.45, 7.685, 11.84], [10.442, 8.765, 17.728], [6.052, 1.4, 15.215], [1.136, 7.159, 11.527], [4.74, 7.024, 13.606], [5.422, 4.662, 15.46], [0.542, 0.075, 13.326], [8.338, 10.011, 11.726], [1.696, 3.514, 15.369], [5.724, 3.459, 20.041], [4.831, 8.791, 17.502], [5.919, 6.744, 15.462], [7.419, 8.371, 18.106], [7.947, 5.995, 17.331], [3.535, 8.018, 14.998], [7.649, 4.355, 15.269]]}, "run_times": ["melt and quench of 2 cells with the learned potential PET-MAD, 64 runs (166 atoms): 2,128 to 5,548 s each on 4 vCPUs (AMD EPYC, Intel Xeon).", "r²SCAN relaxation, 127 runs (166 atoms): 118 to 1,987 s each on 16 vCPUs (AMD EPYC, Intel Xeon).", "HSE06 single point, 4 runs (166 atoms): 522 to 996 s each on 16 vCPUs (AMD EPYC, Intel Xeon)."]}